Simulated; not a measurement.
{"formula": "C11H9N5O6", "space_group": "P-1", "property": "refractive index and optical absorption", "method": {"name": "r²SCAN+rVV10 by independent particles, moved to HSE06's gap, without excitons, local fields, phonons or spin–orbit coupling", "program": "dft", "known_error": "In our tests on three crystals of molecules or rare-gas atoms the refractive index was 6 to 9% too high, partly because their relaxed cells are denser than the measured ones."}, "notes": ["Local fields, which are strong in a molecule or a molecular ion, would lower the index most along its bonds, and can halve the birefringence, though they hardly changed a carbonate's.", "The onsets rest on HSE06's gap, which is too narrow in such crystals, and leave out excitons, which lower a real edge and so take back much of that error, or reverse it. In our two tests, that gap lay 0.3 and 0.4 eV above the measured edge of absorption.", "Coordinates of k are in the reciprocal axes of the conventional cell."], "caution": "The crystal's structure or ground state is in some doubt; see the notes after the results.", "values": {"refractive_index_at_long_wavelengths": 1.86, "electronic_permittivity": 3.46, "refractive_index_at_589_nm": 1.95, "refractive_index_at_589_nm_by_polarisation": {"at 40° from a": 1.53, "at 43° from c": 2.06, "at 22° from b": 2.21}, "birefringence_at_long_wavelengths": 0.566, "birefringence_at_589_nm": 0.675, "abbe_number": null, "onset_of_direct_absorption_at_1_per_μm_eV": 2.73, "onset_above_band_gap_eV": 0.02, "onset_of_direct_absorption_at_10_per_μm_eV": 3.28, "direct_absorption_at_589_nm_per_μm": 0, "efficiency_of_an_ideal_solar_cell_0.5_μm_thick_by_direct_absorption_percent": 7.8}, "structure": {"cell": {"a": 7.425, "b": 8.884, "c": 9.396, "alpha": 84.32, "beta": 83.32, "gamma": 75.08}, "sites": [["C", "2i", 0.0094, 0.0203, 0.2379], ["C", "2i", 0.0256, 0.8615, 0.2369], ["C", "2i", 0.0823, 0.2028, 0.6558], ["C", "2i", 0.1081, 0.8868, 0.6616], ["C", "2i", 0.202, 0.1148, 0.5533], ["C", "2i", 0.2153, 0.9557, 0.5565], ["C", "2i", 0.278, 0.5255, 0.9477], ["C", "2i", 0.3384, 0.8597, 0.4418], ["C", "2i", 0.3787, 0.4173, 0.8469], ["C", "2i", 0.4286, 0.7107, 0.8458], ["C", "2i", 0.4779, 0.3866, 0.258], ["H", "2i", 0.1191, 0.7924, 0.1566], ["H", "2i", 0.1148, 0.7635, 0.6629], ["H", "2i", 0.1784, 0.49, 0.0294], ["H", "2i", 0.283, 0.1682, 0.4698], ["H", "2i", 0.2885, 0.2314, 0.9359], ["H", "2i", 0.3801, 0.3567, 0.3436], ["H", "2i", 0.4483, 0.1928, 0.7812], ["H", "2i", 0.4384, 0.6073, 0.3403], ["H", "2i", 0.4498, 0.8265, 0.8482], ["O", "2i", 0.0473, 0.5515, 0.2644], ["O", "2i", 0.1289, 0.227, 0.1407], ["O", "2i", 0.1757, 0.424, 0.563], ["O", "2i", 0.2092, 0.0141, 0.0301], ["O", "2i", 0.3522, 0.7146, 0.4592], ["O", "2i", 0.4128, 0.9311, 0.3391], ["N", "2i", 0.069, 0.3706, 0.6509], ["N", "2i", 0.1239, 0.0917, 0.1289], ["N", "2i", 0.3037, 0.666, 0.9472], ["N", "2i", 0.3629, 0.2718, 0.8502], ["N", "2i", 0.4945, 0.4695, 0.7435]], "relaxed_in": "r²SCAN+rVV10", "starting_structure": "a measured one from the Crystallography Open Database"}, "ground_state": {"method": "r²SCAN+rVV10", "program": "dft", "energy_above_hull_meV_per_atom": 402, "magnetic_order": "none"}, "notes_on_the_results": {"notes": ["Every transition is moved up by 0.79 eV, which makes the least direct gap 2.73 eV, as in HSE06. The band gap in HSE06 is 2.71 eV, and without phonons nothing is absorbed between the two.", "The transition across r²SCAN+rVV10's least direct gap, at the zone-boundary point k = (0.5, 0.5, 0), is weak: its Kane energy 2|p|²/m is 0.08 eV, as a mean over polarisations. The first transition at that point whose mean Kane energy is 1 eV or more lies 1.34 eV higher.", "The polarisations' onsets lie close together: their spread, from where one reaches 1 per μm to where all do, is 0.06 eV.", "Up to 10 eV, the mean ε₂, smoothed by 0.1 eV, has 7 peaks, of which the lowest in energy and the most prominent are 0.92 at 3.3 eV, 3.4 at 4.1 eV, 5.6 at 5.5 eV and 2.3 at 7.5 eV.", "The mean index rises by 0.1119 from 656 to 486 nm, for an Abbe number of 8.5, which doesn't count, since the crystal absorbs at or near those wavelengths.", "Sunlight (AM1.5G) offers 3.9 mA/cm² above the band gap of 2.71 eV, of which a film 500 nm thick on a mirror, with no reflection at its front, absorbs 3.5. With only the radiative loss of a perfect absorber with that gap, a film's efficiency would be 7.8%.", "The remaining notes are on the crystal's structure and ground state.", "Its volume ends 5% smaller than in the measured structure from which it began. The calculation leaves out thermal and zero-point expansion.", "In our tests on crystals of molecules, so narrow a gap in r²SCAN+rVV10 was typically 25 to 40% narrower than HSE06's, which may itself be too narrow."]}, "run_times": {"this_property": ["HSE06 single point with band energies (62 atoms, 3×3×3 k-mesh, bands at 8 k-points): 86 s on 32 vCPUs (Intel Xeon).", "r²SCAN+rVV10 single point with independent-particle optics (62 atoms, 36 k-points, 260 bands, k·p interpolation between the k-points): 63 s on 16 vCPUs (Intel Xeon).", "r²SCAN+rVV10 single point with independent-particle optics (62 atoms, 36 k-points, 1 k-point for the optics, 80 empty bands): 37 s on 16 vCPUs (AMD EPYC).", "Together these used 73 vCPU-minutes."]}}